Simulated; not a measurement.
{"material": "amorphous Si₆₉N₁₈C₁₃ at 2.655 g/cm³", "family": "covalent amorphous films", "design": {"base": "Si", "second": "C", "second_percent": 13, "third": "N", "third_percent": 18, "fourth": null, "fourth_percent": 0, "packing": 104}, "nominal_atomic_percent": {"C": 13.0, "N": 18.0, "Si": 69.0}, "method": "One cell of this glass, which learned potentials quenched from the melt and DFT then relaxed. One cell's values scatter about the glass's. Springs hindered gas molecules from forming while it was hot, and where there is Si they also hinder any O from bonding to C or H. The density is an input. So fast a quench leaves far more dangling bonds than a real film has, and the composition may really crystallise or unmix. VASP then calculated the cells in r²SCAN+rVV10 at one k-point, without spin. A cell counts as relaxed if no force is over 0.15 eV/Å. A learned potential proposes how the ions follow a strain or a field, and directions in which it slides are pinned. That can leave one cell's modulus a fifth too high. The moduli are Voigt's averages, an upper bound. Neighbours are counted within 0.4 Å of the sum of their covalent radii but not across four-membered rings, and their means are over the atoms other than hydrogen. The mean bond length averages each kind of bond's median, and leaves out bonds to hydrogen. The formation energy is from the elements' crystals and molecules, whose runs had their own cutoff and k-meshes, with no correction. The electrons' responses are plain r²SCAN's. The spectrum is of independent electrons on a finer mesh, with the empty bands raised by HSE06's shift. The index is at 633 nm, from ε∞ in a finite field, with that spectrum's dispersion. A defect's absorption can pull a cell's index below √ε∞.", "check_against_measurements": {"summary": "Against measurements on deposited films, at their measured densities, this method's mean error, and its root-mean-square error in a change, were: Young's modulus 15% high and 31% (9 cases, and 4 with no value); index 31% high and 76% (10 cases, and 7 with no value); dielectric constant κ 4% low and 23% (13 cases, and 1 with no value). Over amorphous materials of all sorts, they were 1% high and 2% for 50 bond lengths, and 1% high and 13% for 53 coordination numbers. The index did no better than predicting no change. No formation energy or thermal conductivity was compared.", "properties": {"Young's modulus": {"bar": "missed, with an error in a change of 31%, against a bar of 22% and 143% for predicting no change", "least_change_taken_as_resolved": "37%"}, "dielectric constant κ": {"bar": "missed, with an error in a change of 23%, against a bar of 15% and 40% for predicting no change", "least_change_taken_as_resolved": "27%"}, "mean bond length": {"bar": "missed, with an error in a change of 2.7% among films, against a bar of 2% and 22% for predicting no change", "least_change_taken_as_resolved": "4%"}, "mean coordination number": {"bar": "missed, with an error in a change of 13% (15% among films), against a bar of 10% and 69% for predicting no change", "least_change_taken_as_resolved": "17%"}}, "failed": {"refractive index": "an error in a change of 76%, against a bar of 3.5% and 18% for predicting no change"}}, "atoms_in_the_cell": {"C": 13, "N": 18, "Si": 69}, "density_g_per_cm3": 2.655, "youngs_modulus_gpa": 166.783, "mean_coordination": 3.74, "mean_bond_length_angstrom": 2.069, "formation_energy_ev_per_atom": -0.11, "pressure_gpa": -3.175, "bulk_modulus_gpa": 102.485, "shear_modulus_gpa": 67.866, "hse06_gap_between_levels_at_gamma_ev": 0.484, "failures": ["It gave no response to a field. Its gap in r²SCAN is under 0.25 eV, which is too narrow for a finite field."], "structure_from_the_learned_potential": {"cubic_cell_side_angstrom": 11.364, "positions_angstrom": {"C": [[1.567, 3.282, 1.279], [8.848, 2.472, 4.951], [8.533, 1.07, 1.032], [6.798, 3.118, 8.584], [4.566, 6.951, 5.258], [5.838, 1.893, 6.051], [11.249, 8.619, 1.761], [5.777, 5.826, 9.992], [6.52, 1.972, 3.051], [1.822, 8.432, 4.407], [8.32, 7.179, 8.815], [9.136, 0.743, 9.24], [1.564, 0.036, 0.985]], "N": [[2.087, 5.952, 6.546], [8.62, 4.174, 1.818], [6.156, 4.368, 4.635], [6.74, 5.654, 7.048], [5.431, 7.955, 7.769], [2.738, 8.525, 7.205], [1.866, 1.861, 9.99], [6.674, 3.184, 0.204], [4.065, 2.133, 8.409], [10.929, 2.194, 0.003], [1.678, 3.231, 6.771], [4.404, 4.304, 6.795], [2.932, 4.585, 9.077], [10.474, 10.775, 11.038], [4.268, 3.678, 2.424], [3.3, 5.626, 0.477], [3.23, 7.362, 9.733], [3.987, 3.158, 11.067]], "Si": [[4.167, 1.08, 5.584], [5.282, 2.926, 7.489], [10.162, 5.905, 5.512], [3.097, 9.604, 3.483], [4.704, 1.954, 2.397], [8.037, 8.949, 1.383], [6.778, 0.371, 6.705], [7.839, 4.358, 7.583], [11.284, 10.456, 1.191], [3.159, 2.933, 9.605], [1.011, 3.425, 3.189], [1.228, 1.717, 0.254], [8.916, 5.384, 9.343], [10.471, 0.822, 7.846], [8.646, 6.846, 3.816], [0.742, 0.575, 4.508], [6.557, 0.033, 3.215], [6.863, 2.737, 4.699], [11.216, 4.752, 9.198], [2.096, 2.364, 5.249], [6.733, 6.734, 0.106], [6.505, 6.733, 8.411], [4.159, 10.503, 9.46], [10.369, 2.092, 3.771], [7.795, 8.466, 5.324], [9.693, 0.401, 2.394], [3.452, 0.614, 7.778], [0.485, 6.278, 7.27], [9.119, 7.851, 7.18], [8.958, 0.802, 5.894], [3.264, 3.997, 1.042], [4.685, 6.844, 3.344], [0.049, 3.886, 0.168], [1.125, 8.427, 8.0], [7.713, 2.684, 1.526], [1.437, 0.455, 8.999], [1.619, 8.093, 10.263], [8.539, 10.549, 4.227], [4.909, 10.396, 4.746], [10.806, 7.403, 0.299], [5.572, 8.392, 6.004], [2.779, 7.411, 5.826], [8.695, 8.089, 10.465], [7.216, 11.061, 0.966], [5.269, 2.101, 0.141], [2.406, 0.351, 2.708], [1.114, 7.545, 2.828], [9.858, 8.753, 3.071], [5.874, 8.155, 1.746], [7.362, 1.244, 8.805], [10.084, 5.178, 1.538], [5.516, 4.754, 3.054], [9.517, 3.748, 6.127], [3.801, 5.792, 10.144], [9.598, 10.221, 9.631], [0.03, 3.094, 7.467], [5.981, 0.196, 10.407], [3.045, 6.936, 1.64], [3.809, 9.074, 1.28], [10.695, 9.667, 7.304], [2.777, 4.554, 7.289], [5.454, 5.342, 5.906], [2.421, 10.245, 11.057], [6.881, 4.214, 10.139], [9.744, 1.032, 10.985], [0.255, 9.555, 4.922], [3.917, 8.401, 8.499], [7.482, 5.506, 2.047], [0.034, 5.561, 3.485]]}}, "structure_relaxed_by_dft": {"cubic_cell_side_angstrom": 11.364, "positions_angstrom": {"C": [[1.582, 3.255, 1.257], [8.876, 2.472, 4.921], [8.537, 1.065, 1.022], [6.797, 3.113, 8.593], [4.55, 6.95, 5.267], [5.862, 1.906, 6.053], [11.272, 8.601, 1.76], [5.769, 5.809, 9.993], [6.522, 1.992, 3.05], [1.813, 8.44, 4.416], [8.321, 7.199, 8.803], [9.103, 0.733, 9.243], [1.587, 0.033, 0.977]], "N": [[2.048, 5.969, 6.55], [8.657, 4.184, 1.791], [6.143, 4.369, 4.639], [6.734, 5.639, 7.045], [5.428, 7.954, 7.772], [2.729, 8.532, 7.229], [1.865, 1.871, 9.958], [6.672, 3.171, 0.201], [4.066, 2.153, 8.409], [10.94, 2.187, 11.33], [1.676, 3.242, 6.77], [4.39, 4.311, 6.795], [2.917, 4.613, 9.078], [10.496, 10.775, 11.013], [4.267, 3.707, 2.431], [3.291, 5.628, 0.478], [3.24, 7.382, 9.752], [3.987, 3.17, 11.058]], "Si": [[4.184, 1.105, 5.583], [5.282, 2.938, 7.492], [10.179, 5.828, 5.418], [3.12, 9.629, 3.523], [4.704, 1.979, 2.416], [8.073, 8.99, 1.377], [6.776, 0.346, 6.733], [7.833, 4.338, 7.574], [11.306, 10.437, 1.169], [3.157, 2.958, 9.596], [1.031, 3.358, 3.159], [1.241, 1.697, 0.222], [8.896, 5.373, 9.339], [10.398, 0.737, 7.811], [8.664, 6.855, 3.85], [0.736, 0.583, 4.522], [6.56, 0.052, 3.232], [6.872, 2.756, 4.697], [11.203, 4.736, 9.163], [2.114, 2.353, 5.262], [6.757, 6.735, 0.102], [6.502, 6.715, 8.41], [4.096, 10.527, 9.456], [10.394, 2.069, 3.742], [7.778, 8.481, 5.314], [9.701, 0.394, 2.373], [3.429, 0.642, 7.777], [0.456, 6.304, 7.29], [9.069, 7.92, 7.206], [8.917, 0.823, 5.883], [3.261, 4.0, 1.037], [4.692, 6.863, 3.352], [0.068, 3.866, 0.141], [1.113, 8.456, 8.026], [7.722, 2.687, 1.517], [1.345, 0.586, 8.847], [1.624, 8.1, 10.278], [8.55, 10.582, 4.207], [4.935, 10.401, 4.799], [10.797, 7.386, 0.299], [5.559, 8.39, 6.012], [2.768, 7.429, 5.836], [8.685, 7.982, 10.529], [7.176, 11.069, 0.964], [5.25, 2.107, 0.163], [2.41, 0.361, 2.716], [1.145, 7.523, 2.829], [9.899, 8.739, 3.082], [5.917, 8.17, 1.762], [7.332, 1.251, 8.809], [10.153, 5.135, 1.543], [5.52, 4.772, 3.058], [9.517, 3.725, 6.142], [3.807, 5.801, 10.146], [9.486, 10.208, 9.72], [0.041, 3.039, 7.473], [5.927, 0.223, 10.399], [3.055, 6.917, 1.655], [3.83, 9.047, 1.353], [10.703, 9.657, 7.237], [2.767, 4.571, 7.292], [5.441, 5.344, 5.904], [2.522, 10.177, 11.177], [6.862, 4.208, 10.141], [9.744, 1.037, 10.969], [0.253, 9.578, 4.914], [3.925, 8.425, 8.512], [7.485, 5.485, 2.045], [0.116, 5.504, 3.484]]}}, "run_times": ["melt and quenches on learned NEPs in LAMMPS, and an anneal on PET-MAD-S 1.6, 6 runs (100 atoms): 2,924 to 5,000 s each on 4 vCPUs (AMD EPYC).", "r²SCAN+rVV10 relaxation in VASP, 6 runs (100 atoms): 364 to 994 s each on 16 vCPUs (AMD EPYC, Intel Xeon).", "r²SCAN response to a field in VASP, with no result, 2 runs: 68 to 94 s each on 16 vCPUs (AMD EPYC).", "r²SCAN+rVV10 elastic constants in VASP, 5 runs (100 atoms): 770 to 1,219 s each on 16 vCPUs (AMD EPYC, Intel Xeon).", "HSE06 levels in VASP, 4 runs (100 atoms): 116 to 158 s each on 16 vCPUs (AMD EPYC).", "r²SCAN optical spectrum in VASP, 4 runs (100 atoms): 286 to 702 s each on 16 vCPUs (AMD EPYC, Intel Xeon).", "r²SCAN response to a field in VASP, 2 runs (100 atoms): 1,793 to 1,983 s each on 16 vCPUs (AMD EPYC).", "r²SCAN+rVV10 force constants in VASP, 2 runs (100 atoms): 514 to 782 s each on 16 vCPUs (AMD EPYC, Intel Xeon).", "r²SCAN+rVV10 elastic constants in VASP, with no result: 357 s on 16 vCPUs (AMD EPYC)."]}